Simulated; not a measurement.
{"formula": "GeSe", "space_group": "R-3m", "property": "phonon spectrum", "method": {"name": "harmonic phonons by finite displacements in r²SCAN+rVV10", "program": "The DFT code for the forces and phonopy 4.13 for the interpolation, with our own scripts for the force constants and sums", "known_error": "In our tests of r²SCAN on insulators without moments, the highest optical frequency at Γ, without any longitudinal shift, was typically 1.3% from the measured one (91 crystals) and the entropy at 298 K 1.2% (62), with nine in ten within about 6 and 4%, but one soft polar mode was 30% too low."}, "notes": ["The force constants are from frozen waves at 4 distinct wavevectors, on a superlattice that is at least 7 Å across. The softest waves were calculated again with more k-points.", "The band gap in r²SCAN+rVV10 is too small for Born charges, so the LO–TO splitting is left out near Γ, and the top of each band of modes may be too low. So may the highest frequency, and any gap between the bands may be too wide or not be real.", "The sums over the modes are given whether or not the crystal survives to each temperature, and leave out anharmonicity and thermal expansion.", "An instability between the calculated wavevectors could be missed, as could a weak one to a uniform strain.", "The Debye temperature is that of a Debye spectrum with the same mean frequency, and can lie far from the usual one, which rests on the sound waves.", "Wavevectors q are in the reciprocal axes of the conventional cell."], "caution": "Some of these results are doubtful; see the notes after them.", "structure": {"cell": {"a": 3.757, "c": 23.292}, "sites": [["Ge", "6c", 0, 0, 0.1252], ["Se", "6c", 0, 0, 0.4012]], "relaxed_in": "r²SCAN+rVV10", "starting_structure": "a calculated one from the Alexandria database"}, "values": {"has_imaginary_modes": false, "highest_frequency_cm-1": 258, "optical_frequencies_at_gamma_cm-1": [69, 69, 91, 164, 164, 167, 167, 240, 258], "frequencies_at_zone_boundary_cm-1": {"q = (0, 0, 3/2)": [19, 19, 34, 68, 68, 83, 162, 162, 171, 171, 243, 258], "q = (0, 1/2, 1)": [77, 79, 96, 108, 110, 126, 149, 152, 173, 188, 219, 230], "q = (1/2, 0, 1/2)": [82, 85, 95, 102, 115, 121, 149, 154, 178, 188, 222, 230]}, "dispersion_cm-1": {"(ζ, 0, 0)": {"ζ = 0": [0, 0, 0, 69, 69, 91, 164, 164, 167, 167, 240, 258], "ζ = 3/8*": [70, 78, 81, 88, 114, 130, 151, 158, 178, 192, 220, 229], "ζ = 3/4*": [36, 62, 69, 77, 106, 107, 158, 162, 179, 191, 226, 236], "ζ = 9/8*": [26, 40, 52, 69, 81, 84, 161, 169, 169, 177, 238, 251], "ζ = 3/2": [77, 79, 96, 108, 110, 126, 149, 152, 173, 188, 219, 230]}, "(ζ, ζ, 0)": {"ζ = 0": [0, 0, 0, 69, 69, 91, 164, 164, 167, 167, 240, 258], "ζ = 1/6*": [45, 70, 80, 83, 105, 111, 157, 164, 181, 195, 222, 228], "ζ = 1/4*": [73, 76, 98, 107, 118, 122, 161, 167, 182, 199, 209, 210], "ζ = 1/3*": [85, 87, 91, 96, 135, 135, 168, 169, 189, 191, 197, 202], "ζ = 1/2": [77, 79, 96, 108, 110, 126, 149, 152, 173, 188, 219, 230]}, "(0, 0, ζ)": {"ζ = 0": [0, 0, 0, 69, 69, 91, 164, 164, 167, 167, 240, 258], "ζ = 3/8*": [7, 7, 12, 69, 69, 90, 163, 163, 168, 168, 241, 258], "ζ = 3/4*": [13, 13, 23, 69, 69, 87, 163, 163, 169, 169, 242, 258], "ζ = 9/8*": [18, 18, 31, 68, 68, 84, 163, 163, 170, 170, 243, 258], "ζ = 3/2": [19, 19, 34, 68, 68, 83, 162, 162, 171, 171, 243, 258]}}, "density_of_states": {"bin_width_cm-1": 20, "percent_of_modes": [0, 2, 3, 13, 14, 11, 5, 8, 14, 12, 7, 8, 2]}, "mean_frequency_cm-1": 138, "mean_frequency_by_element_cm-1": {"Ge": 141, "Se": 136}, "debye_temperature_of_the_mean_frequency_K": 265, "widest_gap_cm-1": 13, "branch_groups": [{"branches": 6, "range_cm-1": [0, 136], "kinetic_energy_percent": {"Se": 52, "Ge": 48}}, {"branches": 6, "range_cm-1": [149, 258], "kinetic_energy_percent": {"Ge": 52, "Se": 48}}], "zero_point_energy_meV_per_atom": 25.7, "vibrational_free_energy_meV_per_atom": {"50 K": 25, "100 K": 20, "200 K": -3, "298 K": -38, "600 K": -187, "1000 K": -445}, "vibrational_entropy_J_per_K_mol_atoms": {"50 K": 5.1, "100 K": 14.6, "200 K": 28.9, "298 K": 38.2, "600 K": 55.3, "1000 K": 67.9}, "isochoric_heat_capacity_J_per_K_mol_atoms": {"50 K": 9.3, "100 K": 17.8, "200 K": 22.7, "298 K": 23.9, "600 K": 24.7, "1000 K": 24.8}, "isochoric_specific_heat_at_298_K_J_per_g_K": 0.315, "mean_on_site_force_constant_N_per_m": {"Ge": 100, "Se": 100}, "rms_displacement_along_one_axis_at_298_K_Å": null, "rms_displacement_along_one_axis_at_0_K_Å": {"Ge": 0.047, "Se": 0.045}, "rms_displacement_by_axis_at_298_K_Å": null}, "measured": ["Measured on GeSe (Pnma): heat capacity 49.9 J/(mol K) (298 K).", "Measured on GeSe (Pnma): heat capacity 24.94 J/(K·mol of atoms) (298.15 K).", "Measured on GeSe (gamma, hexagonal layered, P63mc): highest zone-centre phonon 269 cm⁻¹ (Raman spectroscopy).", "Measured on GeSe (Pnma): standard entropy 39.82 J/(K·mol of atoms) (298.15 K).", "Measured on GeSe (Pnma): standard entropy 79.64 J/(mol K), or 39.82 J/(K·mol of atoms) (298.15 K).", "Measured on GeSe (Pnma): standard entropy 18.9 cal/(mol K) (298 K)."], "ground_state": {"method": "r²SCAN+rVV10", "program": "dft", "energy_above_hull_meV_per_atom": 0, "magnetic_order": "none"}, "notes_on_the_results": {"notes": ["With so small a gap the electrons are smeared by 0.15 eV, as a metal's are, which can put some of them across it.", "The zone's boundary is listed only where a wave doubles the cell. The softest mode there has 50% of its kinetic energy on Ge and 50% on Se, and moves the atoms mostly perpendicular to c.", "In the interpolation, a few waves near zero frequency give 25% of the atoms' mass-weighted mean square displacement when warm. So the displacements at 298 K are unsettled and may be far off, and those at 0 K and the sums at 50 to 200 K are less sure than the rest.", "The displacements at 0 K are rough, since they rest on long waves that slide layers, chains or molecules past one another.", "The dispersion's lines are in the reciprocal axes of the conventional cell, and run from Γ up to the wave that doubles the primitive cell. A point with * is interpolated, which is least sure for the lowest branches, and can make a real mode imaginary. On a superlattice under 10 Å across, a low mode with * can be off by half or more, as one was in our test of HfVGe. Here the interpolation may well make the lowest modes too soft. Without the LO–TO splitting, its longitudinal modes may be too low at ζ = 0, and any interpolated point is less sure.", "The remaining notes are on the crystal's structure and ground state.", "In r²SCAN+rVV10, a gap as narrow as this crystal's is often half the real one, or less."]}, "run_times": {"this_property": ["r²SCAN+rVV10 single point (4 atoms, 1,936 k-points): 23 s on 4 vCPUs (AMD EPYC).", "r²SCAN+rVV10 single point, 17 runs: from 13 s (4 atoms, 3,200 k-points) to 74 s (8 atoms, 1,600 k-points) on 16 vCPUs, summing to 12 min.", "phonopy, phonon spectrum and thermal properties from given force constants (4 atoms): 2 s on 4 vCPUs (AMD EPYC).", "phonopy, phonon density of states from given force constants (4 atoms): 1 s on 4 vCPUs (AMD EPYC).", "phonopy, phonon dispersion from given force constants (4 atoms): 2 s on 4 vCPUs (AMD EPYC).", "Together these used 3.2 vCPU-hours."]}}